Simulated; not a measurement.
{"formula": "LaCuSe2", "space_group": "P2/m", "property": "lattice thermal conductivity", "of": {"temperature_K": 300}, "method": {"name": "the phonons' Boltzmann equation with three-phonon, four-phonon and isotope scattering, and wave-like tunnelling between branches, on forces from r²SCAN+rVV10", "program": "The DFT code, phono3py 4.13 and FourPhonon 1.3, with our own scripts for the force constants", "known_error": "In our test of r²SCAN near 300 K on 44 crystals that are bonded in three dimensions, it lay typically 13% above single crystals' measured values and 50% above polycrystals', and one in ten was off by a factor of 2."}, "notes": ["The crystal is taken as perfectly ordered, and any mixing of its elements on one kind of site, as in a solid solution, would usually lower the conductivity, and greatly if their masses differ widely.", "The conductivity is a mean over directions, for the perfect lattice as it is at 0 K, whether or not that survives to this temperature.", "The force constants were fitted to the forces in 178 randomly displaced supercells, with Born charges found by perturbation theory with r²SCAN.", "The strongest bonds set the cubic forces' share, which says little of a loosely held atom.", "The carriers' medians are weighted by the heat that each mode carries, and that of the free path needn't be the product of the other two. These medians follow whichever modes still carry the heat, so more scattering can raise them.", "Branches are counted from the lowest at each wavevector.", "The phonons' mesh has 1,215 wavevectors, and a listed mode's share of the heat is that of all its equivalent wavevectors together. The modes nearest Γ also stand for the longer waves that the mesh misses, so their shares, and those of the lowest frequencies, depend on the mesh.", "Tunnelling between branches is in the conductivity, and is left out of the shares of the heat and of the medians.", "An element's sites are numbered in the order in which the structure lists them.", "Wavevectors q are in the reciprocal axes of the conventional cell.", "The remaining notes are on the crystal's structure and ground state.", "r²SCAN+rVV10 puts Cu's and Ag's filled d levels too high, so such a compound's gap is typically 0.6 to 1.1 eV too narrow, and can close."], "values": {"conductivity_W_per_m_K": 2.0, "conductivity_by_axis_W_per_m_K": {"a": 1.6, "b": 2.4, "c": 1.9}, "principal_conductivities_W_per_m_K": [1.6, 1.9, 2.4], "isotopically_pure_conductivity_W_per_m_K": 2.0, "conductivity_in_100_nm_grains_W_per_m_K": 1.3, "conductivity_by_axis_within_one_100_nm_grain_W_per_m_K": {"a": 0.99, "b": 1.7, "c": 1.3}, "frequency_below_which_heat_is_carried_in_100_nm_grains_cm-1": {"50%": 38, "90%": 84}, "percent_of_heat_by_the_lowest_three_branches_in_100_nm_grains": 80, "lattice_thermal_diffusivity_mm2_per_s": 1.2, "isochoric_heat_capacity_MJ_per_m3_K": 1.58, "heat_carriers": {"median_free_path_nm": 39, "median_speed_km_per_s": 2.0, "median_lifetime_ps": 17, "percent_of_heat_capacity_that_carries_half_the_heat": 0.67}, "frequency_below_which_heat_is_carried_cm-1": {"50%": 30, "90%": 69}, "percent_of_heat_by_frequency_cm-1": {"0 to 20": 24, "20 to 40": 43, "40 to 60": 20, "60 to 80": 6, "80 to 100": 2, "100 to 120": 1, "over 120": 4}, "percent_of_heat_by_branch": {"1": 30, "2": 31, "3": 26, "4": 4, "5": 2, "6": 1, "7 to 24": 6}, "modes_that_carry_the_most_heat": [{"branch": 3, "at": "q = (1/9, 0, 0)", "equivalent_wavevectors": 2, "frequency_cm-1": 24, "speed_km_per_s": 4.2, "lifetime_ps": 55, "percent_of_heat": 3.5}, {"branch": 2, "at": "q = (1/9, 0, 0)", "equivalent_wavevectors": 2, "frequency_cm-1": 10, "speed_km_per_s": 1.8, "lifetime_ps": 210, "percent_of_heat": 2.5}, {"branch": 3, "at": "q = (1/9, 1/15, 0)", "equivalent_wavevectors": 4, "frequency_cm-1": 30, "speed_km_per_s": 3.7, "lifetime_ps": 29, "percent_of_heat": 2.4}, {"branch": 3, "at": "q = (0, 1/15, 0)", "equivalent_wavevectors": 2, "frequency_cm-1": 22, "speed_km_per_s": 4.2, "lifetime_ps": 37, "percent_of_heat": 2.1}, {"branch": 1, "at": "q = (0, 0, 1/9)", "equivalent_wavevectors": 2, "frequency_cm-1": 7, "speed_km_per_s": 1.7, "lifetime_ps": 210, "percent_of_heat": 2.0}, {"branch": 3, "at": "q = (0, 1/15, 1/9)", "equivalent_wavevectors": 4, "frequency_cm-1": 29, "speed_km_per_s": 4.0, "lifetime_ps": 23, "percent_of_heat": 2.0}, {"branch": 2, "at": "q = (1/9, 1/15, 0)", "equivalent_wavevectors": 4, "frequency_cm-1": 18, "speed_km_per_s": 2.2, "lifetime_ps": 61, "percent_of_heat": 1.8}, {"branch": 1, "at": "q = (0, 1/15, 0)", "equivalent_wavevectors": 2, "frequency_cm-1": 8, "speed_km_per_s": 1.6, "lifetime_ps": 200, "percent_of_heat": 1.8}], "heat_capacity_weighted_anharmonic_linewidth_percent_of_frequency": 3.8, "cubic_forces_at_classical_thermal_displacements_percent_of_harmonic": 21, "four_phonon_percent_of_heat_carrying_phonons_scattering": 13, "tunnelling_percent_of_conductivity": 7}, "structure": {"cell": {"a": 6.525, "b": 4.221, "c": 7.366, "beta": 90.73}, "sites": [["La", "1a", 0, 0, 0], ["La", "1f", 0, 0.5, 0.5], ["Cu", "2m", 0.3601, 0, 0.3358], ["Se", "2m", 0.2651, 0, 0.6644], ["Se", "2n", 0.2658, 0.5, 0.1744]], "relaxed_in": "r²SCAN+rVV10", "starting_structure": "a calculated one from the Alexandria database"}, "ground_state": {"method": "r²SCAN+rVV10", "program": "dft", "energy_above_hull_meV_per_atom": 102, "magnetic_order": "none"}, "notes_on_the_results": {"notes": ["The direction of the lowest principal value lies 26° from a.", "The conductivity would be 15% higher without four-phonon scattering, and unchanged in the relaxation-time approximation.", "Our own correction for the longest sound waves, which phono3py's mesh samples poorly, gives 13% of the conductivity.", "The grains' walls are taken to scatter every phonon. The conductivity in grains includes 0.13 W/(m K) of tunnelling, which was calculated again with the walls' scattering added to the modes' widths. The values by axis within one grain include tunnelling.", "Tunnelling isn't calculated again for the mean values without four-phonon scattering and with one isotope of each element, but is held at 0.13 W/(m K).", "By the fitted force constants, the lowest optical mode at Γ is 69 cm⁻¹, with 78% of its kinetic energy on La (47% on La1 and 32% on La2) and 15% on Se; and the lowest mode of the waves that double the cell, at q = (1/2, 0, 0), is 19 cm⁻¹, moving the atoms mostly along c, with 42% of its kinetic energy on Se (23% on Se2 and 19% on Se1), 35% on La (18% on La1 and 17% on La2) and 23% on Cu. Under 40 cm⁻¹ the fit can be off by tens of cm⁻¹, and can hide a weak instability. A mode can be low because its atoms are heavy, so these shares needn't show which atom is held most loosely.", "A separate calculation of its harmonic spectrum, by frozen waves, found no imaginary mode at its own wavevectors.", "The remaining notes are on the crystal's structure and ground state.", "The crystal lies 102 meV per atom above another structure of this formula, a measured one (COD 1532579) in space group P2_1/c."]}, "run_times": {"this_property": ["Drawing of randomly displaced supercells: 2 s on 4 vCPUs (Intel Xeon).", "r²SCAN+rVV10 single point, 146 runs: from 11 s (32 atoms, 2×2×2 k-mesh) to 57 s (40 atoms, 3×3×3 k-mesh) on 16 vCPUs (Intel Xeon), summing to 52 min.", "r²SCAN+rVV10 single point, 36 runs (24 atoms, 12 k-points): 34 to 41 s each on 4 vCPUs (Intel Xeon), summing to 22 min.", "r²SCAN DFPT permittivity and Born charges with their ground state (8 atoms, 120 k-points, further k-points of its own for the field's response): 40 s on 16 vCPUs (Intel Xeon).", "phono3py and FourPhonon, phonon Boltzmann transport with three-phonon scattering and randomly sampled four-phonon processes, after a fit of force constants to given forces (8 atoms, 1,215 three-phonon q-points): 5.6 min on 16 vCPUs (Intel Xeon).", "Together these used 17 vCPU-hours."]}}